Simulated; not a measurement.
{"formula": "Tl3Bi3TiS8", "space_group": "R-3m", "property": "orbital make-up of the electronic states", "method": {"name": "r²SCAN+rVV10, with Löwdin's projections of the states", "program": "our DFT code", "known_error": "In our tests on 61 crystals, our DFT code and VASP agreed within 0.05 eV on a centre and 1 point on a share nine times in ten, but another choice of orbitals often changes a share by 10 to 60% of itself, and typically moves a centre by 0.1 eV, or by 0.3 for an early metal's d and 0.7 for a metal's p."}, "notes": ["Our DFT code projects the states on free atoms' orbitals, made orthogonal by Löwdin's method, and our own script averages over energy, so counts and shares are approximate.", "A shell's centre is the mean energy of the middle 80% of its filled states, over all its element's atoms, and its marks are the means around their 10% and 90% points. Its count includes its share of the bonds, so a formally empty shell has one too.", "Energies are from the valence-band top, and states are counted down to −17 eV. A shell may have gaps between its marks, so its centre is a mean and needn't be a level. Weight in a distant band can pull a mark far out, and the centre too.", "The shares of the highest filled and the lowest empty state are means over any states that are degenerate with them. Those within 0.3 eV can differ, since a flatter band nearby can outweigh that state.", "The rest of the states lies in shells that aren't named, such as most elements' outer s, or in no orbital, as between the atoms. Most metals' empty p shells aren't projected on, so their neighbours' counts and shares take in part of that weight.", "These states are calculated without spin–orbit coupling, which would split Bi 6p and Tl 6p, and could mix or swap the make-up of the band edges.", "The remaining notes are on the crystal's structure and ground state.", "The ground state's two gaps alone don't show whether spin–orbit coupling has inverted the bands.", "Without spin–orbit coupling, the gap in r²SCAN+rVV10 of a compound of Pb, Bi or Po can be far wider than the real one, as it is in PbTe and Bi₂Te₃.", "With spin–orbit coupling a gap in r²SCAN+rVV10 is usually too narrow, unless the bands are inverted, so it needn't be nearer the real one than the gap without."], "values": {"filled_shells": {"Tl 6s": {"electrons_per_atom": 1.9, "centre_eV": -4.35, "lower_mark_eV": -5.9, "upper_mark_eV": -0.7}, "Tl 6p": {"electrons_per_atom": 0.9, "centre_eV": null, "lower_mark_eV": null, "upper_mark_eV": -1.3}, "Bi 6s": {"electrons_per_atom": 1.9, "centre_eV": -10.06, "lower_mark_eV": -13.8, "upper_mark_eV": -2.7}, "Bi 6p": {"electrons_per_atom": 2.2, "centre_eV": null, "lower_mark_eV": null, "upper_mark_eV": -2.1}, "Ti 3d": {"electrons_per_atom": 2.5, "centre_eV": -2.51, "lower_mark_eV": null, "upper_mark_eV": -0.7}, "S 3p": {"electrons_per_atom": 4.7, "centre_eV": -2.46, "lower_mark_eV": -5.0, "upper_mark_eV": -0.7}}, "shares_within_0.3_eV_of_the_valence_band_top_percent": {"S 3p": 68, "Tl 6s": 13, "Bi 6s": 7, "Ti 3d": 6, "Bi 6p": 2, "Tl 6p": 2, "the rest": 2}, "shares_within_0.3_eV_of_the_conduction_band_bottom_percent": {"Tl 6p": 46, "Bi 6p": 24, "S 3p": 7, "Ti 3d": 2, "Tl 6s": 1, "the rest": 20}, "shares_of_the_highest_filled_state_percent": {"S 3p": 72, "Tl 6s": 19, "Bi 6p": 4, "Ti 3d": 1, "the rest": 4}, "shares_of_the_lowest_empty_state_percent": {"Tl 6p": 50, "Bi 6p": 26, "S 3p": 3, "the rest": 22}}, "structure": {"cell": {"a": 7.909, "c": 22.34}, "sites": [["Tl", "9d", 0.5, 0, 0.5], ["Bi", "9e", 0.5, 0, 0], ["Ti", "3a", 0, 0, 0], ["S", "6c", 0, 0, 0.2613], ["S", "18h", 0.149, 0.851, 0.0641]], "relaxed_in": "r²SCAN+rVV10", "starting_structure": "a calculated one from the Alexandria database"}, "ground_state": {"method": "r²SCAN+rVV10", "program": "our DFT code", "energy_above_hull_meV_per_atom": 31, "magnetic_order": "none"}, "notes_on_the_results": {"notes": ["Part of Tl 6p lies far down, among the s bands, which pull its lower mark down to −13.0 eV, and can pull its centre too, which comes out at −5.06 eV, so neither is given as a value.", "Part of Bi 6p lies far down, among the s bands, which pull its lower mark down to −12.6 eV, and can pull its centre too, which comes out at −4.60 eV, so neither is given as a value.", "Part of Ti 3d lies far down, among the s bands, which pull its lower mark down to −7.1 eV, so that isn't given as a value."]}, "run_times": {"this_property": ["Our DFT code, r²SCAN+rVV10 single point with density of states (15 atoms, 5×5×5 k-mesh, 9×9×9 k-mesh for the density of states): 31 s on 16 vCPUs (Intel Xeon)."]}}